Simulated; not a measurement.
{"formula": "BaSm2Se4", "space_group": "Pnma", "property": "orbital make-up of the electronic states", "method": {"name": "r²SCAN+rVV10, with Löwdin's projections of the states", "program": "our DFT code", "known_error": "In our tests on 61 crystals, our DFT code and VASP agreed within 0.05 eV on a centre and 1 point on a share nine times in ten, but another choice of orbitals often changes a share by 10 to 60% of itself, and typically moves a centre by 0.1 eV, or by 0.3 for an early metal's d and 0.7 for a metal's p."}, "notes": ["Our DFT code projects the states on free atoms' orbitals, made orthogonal by Löwdin's method, and our own script averages over energy, so counts and shares are approximate.", "A shell's centre is the mean energy of the middle 80% of its filled states, over all its element's atoms, and its marks are the means around their 10% and 90% points. Its count includes its share of the bonds, so a formally empty shell has one too.", "Energies are from the valence-band top, and states are counted down to −17 eV. A shell may have gaps between its marks, so its centre is a mean and needn't be a level. Weight in a distant band can pull a mark far out, and the centre too.", "The shares of the highest filled and the lowest empty state are means over any states that are degenerate with them. Those within 0.3 eV can differ, since a flatter band nearby can outweigh that state.", "The rest of the states lies in shells that aren't named, such as most elements' outer s, or in no orbital, as between the atoms. Most metals' empty p shells aren't projected on, so their neighbours' counts and shares take in part of that weight.", "The empty d shell of Ba is projected on for the shares, and not for the counts.", "The d shells of Ba and Sm are wide enough to take in part of the neighbours' states, so their weight in the filled states can be too high.", "These states are calculated without spin–orbit coupling, which would split Ba 5p and Se 4p.", "The remaining notes are on the crystal's structure and ground state.", "Sm is calculated as trivalent, with its 4f electrons held in the core, so their moment and levels are left out. Its PAW file is pslibrary's, regenerated with an added f projector that was set by agreement with VASP.", "Sm's empty 4f level may really lie below the conduction band, and narrow the gap.", "The gap in r²SCAN+rVV10 is typically 20 to 30% too narrow, by our tests."], "caution": "The crystal's structure or ground state is in some doubt; see the notes after the results.", "values": {"filled_shells": {"Ba 5p": {"electrons_per_atom": 6.0, "centre_eV": -12.5, "lower_mark_eV": -13.0, "upper_mark_eV": -11.5}, "Sm 5d": {"electrons_per_atom": 1.8, "centre_eV": null, "lower_mark_eV": null, "upper_mark_eV": -1.1}, "Se 4p": {"electrons_per_atom": 4.9, "centre_eV": -1.76, "lower_mark_eV": -2.9, "upper_mark_eV": -0.7}}, "shares_within_0.3_eV_of_the_valence_band_top_percent": {"Se 4p": 93, "Sm 5d": 3, "Ba 5d": 1, "the rest": 2}, "shares_within_0.3_eV_of_the_conduction_band_bottom_percent": {"Sm 5d": 57, "Ba 5d": 30, "Se 4p": 6, "the rest": 7}, "shares_of_the_highest_filled_state_percent": {"Se 4p": 96, "Sm 5d": 2, "the rest": 2}, "shares_of_the_lowest_empty_state_percent": {"Sm 5d": 57, "Ba 5d": 32, "Se 4p": 4, "the rest": 7}}, "structure": {"cell": {"a": 12.771, "b": 4.26, "c": 15.315}, "sites": [["Ba", "4c", 0.2438, 0.25, 0.1624], ["Sm", "4c", 0.0722, 0.25, 0.3927], ["Sm", "4c", 0.0772, 0.25, 0.8984], ["Se", "4c", 0.0823, 0.25, 0.5801], ["Se", "4c", 0.2905, 0.25, 0.8292], ["Se", "4c", 0.3687, 0.25, 0.5237], ["Se", "4c", 0.4804, 0.25, 0.2826]], "relaxed_in": "r²SCAN+rVV10", "starting_structure": "a calculated one from the Materials Project"}, "ground_state": {"method": "r²SCAN+rVV10", "program": "our DFT code", "energy_above_hull_meV_per_atom": 0, "magnetic_order_without_4f_moments": "none"}, "notes_on_the_results": {"notes": ["Part of Sm 5d lies far down, among the s bands, which pull its lower mark down to −10.5 eV, and can pull its centre too, which comes out at −2.82 eV, so neither is given as a value.", "The highest energy at which Ba 5p holds most of the states is −12.25 eV, with no empty range between that and the next filled states.", "The remaining notes are on the crystal's structure and ground state.", "Learned potentials relaxed some other structures of this formula and put them higher, and DFT didn't calculate them, so one may still be lower."]}, "run_times": {"this_property": ["Our DFT code, r²SCAN+rVV10 single point with density of states, 2 runs (28 atoms, 54 k-points, 260-point k-mesh for the density of states): 4.8 to 5.0 min each on 16 vCPUs (AMD EPYC).", "Of these, the runs added for the analysis of the shells (methods run: r²SCAN+rVV10) used 76 vCPU-minutes.", "Of these, the runs added for the analysis of the band edges (methods run: r²SCAN+rVV10) used 79 vCPU-minutes.", "A calculation may also rest on runs that weren't added for it."]}}